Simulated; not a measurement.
{"formula": "Ga2S3", "space_group": "Cc", "property": "the optical frequencies, with the atoms that move in each", "method": {"name": "lattice dynamics at Γ, starting from the crystal as relaxed in r²SCAN+D4", "program": "our DFT code", "run_in": "r²SCAN+D4", "as_run": ["Our DFT code calculated the vibrations at Γ from displacements in r²SCAN+D4, for the relaxed crystal."], "in_general": "The harmonic frequencies at the zone centre of the primitive cell are calculated in the ground state's own method and magnetic order, for a metal or an insulator. They leave out the longitudinal shift, anharmonicity and the rest of the zone, so they can't show that a crystal is stable. Against 15 or more crystals' measurements, r²SCAN's and HSE06's highest frequency was typically 2 or 3% off, more if soft. Our DFT code gives the force constants, or VASP the forces on displaced atoms, from which our own scripts take them. The scripts impose the crystal's symmetry and the acoustic sum rule, and find the modes."}, "notes": ["Our DFT code calculated the vibrations at Γ from displacements in r²SCAN+D4, for the relaxed crystal."], "structure": {"cell": {"a": 11.141, "b": 6.404, "c": 7.026, "beta": 121.06}, "sites": [["Ga", "4a", 0, 0.0675, 0], ["Ga", "4a", 0.1588, 0.4025, 0.4908], ["S", "4a", 0.0276, 0.4154, 0.1076], ["S", "4a", 0.2045, 0.0866, 0.6333], ["S", "4a", 0.3627, 0.4087, 0.116]], "relaxed_in": "r²SCAN+D4", "starting_structure": "a measured one from the Crystallography Open Database"}, "values": {"lowest_optical_vibration_at_Γ_in_cm⁻¹": 74, "highest_vibration_at_Γ_without_the_longitudinal_shift_in_cm⁻¹": 408}, "notes_on_the_results": {"notes": ["Optical vibrations at Γ in cm⁻¹, each with the element that has the largest share of its kinetic energy: 74 (59% Ga), 82 (65% Ga), 90 (70% S), 101 (73% Ga), 116 (76% Ga), 118 (62% S), 143 (57% Ga), 147 (67% Ga), 150 (52% Ga), 159 (64% Ga), 176 (55% S), 234 (87% S), 269 (56% Ga), 281 (53% S), 289 (55% S), 308 (72% S), 324 (80% S), 331 (85% S), 332 (78% S), 335 (80% S), 352 (88% S), 352 (95% S), 353 (95% S), 389 (69% S), 389 (65% S), 408 (79% S), 408 (79% S). In a polar crystal these are the transverse frequencies.", "Each element's frequency in cm⁻¹, if one of its atoms moved in every primitive cell, all in step, with the other atoms held, as a root mean square over sites and directions: Ga 210 and S 286. The root mean square of all the frequencies at Γ, with the three acoustic ones as zero, is 259 cm⁻¹."]}, "run_times": {"this_calculation": ["Our DFT code, r²SCAN+D4 finite-difference Γ-point phonons with their ground state (10 atoms, 72 k-points): 1.9 min on 16 vCPUs (AMD EPYC)."]}}